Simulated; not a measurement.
{"formula": "BiCrSe3", "space_group": "P2_1/m", "property": "effective masses", "method": {"name": "r²SCAN+rVV10 without spin–orbit coupling or phonons, as the bare bands' conductivity masses, averaged over each edge's carriers at 300 K", "program": "The DFT code and BoltzTraP2 26.3.1", "known_error": "We have no test on magnets, whose masses depend strongly on the functional."}, "notes": ["The layers lie in the ab plane.", "A carrier's mass is the harmonic mean over directions.", "The distance to the next band is the least at one k-point, among the states within 0.1 eV of the edge.", "A density-of-states mass is that of one band with both spins which would hold as many carriers.", "Spin–orbit coupling on its heavy atoms can change the masses markedly.", "The moments are held in their order, which a real crystal may have lost at 300 K. Another order, even of nearly the same energy, can halve or double a heavy mass.", "Coordinates of k are in the reciprocal axes of the conventional cell.", "The remaining notes are on the crystal's structure and ground state.", "Without spin–orbit coupling, the gap in r²SCAN+rVV10 of a compound of Pb, Bi or Po can be far wider than the real one, as it is in PbTe and Bi₂Te₃.", "With spin–orbit coupling a gap in r²SCAN+rVV10 is usually too narrow, so it needn't be nearer the real one than the gap without.", "r²SCAN+rVV10 can choose the wrong magnetic order, or give one to a crystal that really has none."], "caution": "Some of these results are doubtful; see the notes after them.", "values": {"electron_mass_mₑ": 0.56, "electron_masses_by_direction_mₑ": {"at 5° from a": 0.34, "along b": 0.68, "at 5° from the normal to the ab plane": 1.1}, "electron_mass_within_layers_mₑ": 0.45, "electron_density_of_states_mass_mₑ": 0.65, "effective_density_of_conduction_states_at_300_K_per_cm3": 1.3e+19, "conduction_bottom_at": "near k = (0.3, 0, −0.19)", "distance_to_the_next_conduction_band_of_its_spin_eV": 0.11, "distance_to_the_conduction_bottom_of_the_other_spin_eV": 0.88, "hole_mass_mₑ": 0.57, "hole_masses_by_direction_mₑ": {"at 2° from [10−1]": 0.3, "at 16° from [101]": 1.1, "along b": 1.1}, "hole_mass_within_layers_mₑ": 0.71, "hole_density_of_states_mass_mₑ": 1.1, "effective_density_of_valence_states_at_300_K_per_cm3": 2.9e+19, "valence_top_at": "near k = (0.31, 0.06, −0.14)", "distance_to_the_next_valence_band_of_its_spin_eV": 0.68, "distance_to_the_valence_top_of_the_other_spin_eV": 0.01}, "structure": {"cell": {"a": 6.866, "b": 3.844, "c": 9.473, "beta": 90.4}, "sites": [["Bi", "2e", 0.0803, 0.25, 0.2009], ["Cr", "2e", 0.4256, 0.25, 0.8296], ["Se", "2e", 0.125, 0.25, 0.6557], ["Se", "2e", 0.4416, 0.25, 0.3244], ["Se", "2e", 0.704, 0.25, 0.0123]], "relaxed_in": "r²SCAN+rVV10", "starting_structure": "a calculated one from the Alexandria database"}, "ground_state": {"method": "r²SCAN+rVV10", "program": "dft", "energy_above_hull_meV_per_atom": 60, "magnetic_order": "ferromagnetic"}, "notes_on_the_results": {"notes": ["HSE06 puts the valence top at zone-boundary point k = (0.5, 0, 0), so the holes' masses may differ from these.", "The gap of these bands, 0.35 eV, is well under HSE06's, 0.65, but HSE06 can overstate the gaps of such compounds, so either may be the nearer.", "The real crystal may be a metal, without these band edges.", "The remaining notes are on the crystal's structure and ground state.", "The crystal lies 60 meV per atom above another structure of this formula, one built by analogy with a form of CrSbSe₃, in space group Pnma."]}, "run_times": {"this_property": ["r²SCAN+rVV10 single point with band energies, 6 runs (10 atoms, 144 k-points, spin-polarised): from 12 s (bands at 2 k-points) to 44 s (bands at 320 k-points) on 16 vCPUs (AMD EPYC), summing to 3.1 min.", "BoltzTraP2, band interpolation and Boltzmann transport (10 atoms, 5 bands, 548 irreducible k-points): 9 s on 4 vCPUs (AMD EPYC).", "Together these used 50 vCPU-minutes."]}}